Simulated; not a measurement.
{"step": "Al(N(CH3)2)I* → AlI* + N(CH3)2*", "face": "Al₃Ti(110)", "about": "Part of a network of reactions for the thermal atomic layer deposition of Al3Ti on itself. The slab was cut from the crystal at rev-vdW-DF2's lattice (a = 3.833, c = 8.610 Å), and is 8.1 Å thick, with its lowest 57% of atoms held and Al outermost. In rev-vdW-DF2 it had the lowest surface energy of 23 endings of 9 low-index faces that aren't polar, each in its smallest cell, at chemical potentials midway between those of the film's equilibria with its two neighbouring solids. In rev-vdW-DF2's tests of this slab with Cl, CO and an adatom, a finer k-mesh than the energies' moved an energy of adsorption by up to 0.03 eV (1.9%), a wider cell (where the site was the same) by 0.007 eV (0.5%), and more held layers by 0.07 eV (4.5%), where the percentages are of those energies' mean size.", "method": "Plane-wave PAW DFT in our DFT code. rev-vdW-DF2 made the structures and vibrations, from starts that learned potentials proposed, and r²SCAN+rVV10, optB88-vdW and RPBE are single points on those structures. optB88-vdW is close kin to rev-vdW-DF2, so their agreement shows little, and RPBE has no dispersion, so it binds large fragments too weakly. A star marks what is adsorbed. Each fragment is alone in its cell on a clean face, where a film that grows is crowded and rough. Energies are electronic, with no zero-point energy unless they say so. The slab is Al66Ti18, with its lowest 48 atoms held, in a cell of 1.40 nm² by 25 Å, with a dipole correction. Its k-mesh is 2×2 shifted for structures and 3×3 shifted for energies, which are extrapolated from a Gaussian smearing of 0.2 eV. Each energy had a search for lower electronic states. rev-vdW-DF2's also tested for a magnet, and the other methods have spin only where it found one. Wavenumbers are with the slab held still, so by the reduced mass the stretch of a bond to one of its atoms is too low, by up to about half where that atom is much the lighter. Reactants and products are each at their lowest found, and apart, from runs that aren't among those timed here. Atoms count as bonded within 1.22 times the sum of their covalent radii plus 0.1 Å, and hollows of different stacking aren't told apart.", "search": "The learned potential PET-MAD began 18 scans and 40 guesses with the bonds half made, and refined the lowest, which it also tried at 24 other places. Another learned potential climbed from 32 copies of the lowest tops. DFT tried 3 of the lowest paths, and a lower one may exist. Moves between sites and conformers are taken to be faster than the step. One calculator jumped between all these structures, which is the likely cause of any warning on its trajectory's energy.", "known_errors": ["Against 15 barriers of small molecules on Ru, Rh, Ir and NiAl, derived from measurements (three are those of functionals that match molecular beams, one of them RPBE), the mean absolute error was 0.41 eV (46% of the mean size) in rev-vdW-DF2, 0.50 (55%) in r²SCAN+rVV10, 0.35 (39%) in optB88-vdW and 0.16 (18%) in RPBE. On average rev-vdW-DF2 put the 7 from the gas 0.56 eV (77%) too low, the 5 splittings on the surface 0.29 eV (31%) too low and the 3 recombinations 0.28 eV (22%) too high. In rev-vdW-DF2, 29 differences between them of over 0.2 eV (0.87 on average) were 58% off, and 86% had the right sign. So rev-vdW-DF2 missed our pass mark (0.2 eV and 25%, with differences under 50% off and 85% right in sign). RPBE met it. Trends between faces are barely tested. No measured case had a halogen, a precursor or a large ligand, or was on Mo or a silicide.", "In all 26 whole reactions that were checked against tabulated enthalpies (of metal halides, carbonyls and RuO₄), all four methods put the way from the gaseous precursor to the film too far uphill, by a mean 1.6 to 1.9 eV a molecule (47% to 57% of the mean size). Their spread doesn't show this error, and how it's shared among the steps is unknown.", "A random 162 steps were searched again on PET-MAD alone, about three times as hard and from another seed. In rev-vdW-DF2 its top was over 0.1 eV lower (about 14% of a typical barrier) in 24, and that much higher in 11. Only 10 of the lower ones were converged saddles that lead to the products, and those were at most 0.5 eV lower.", "As a test of the program alone, VASP made r²SCAN+rVV10 single points on the same structures for 1099 steps of smaller fragments without spin. Its barriers differed from our DFT code's by a mean 0.004 eV (0.6% of their mean size), and by at most 0.03."], "outcome": "The top is a saddle that was converged on DFT's forces, with a negative curvature along its mode. DFT relaxations from its two sides gave the structures before and after it. Those could stop at 0.05 eV/Å, so either may be a shelf and no true minimum.", "top_above_the_reactants_eV": {"rev-vdW-DF2": 1.0, "r²SCAN+rVV10": 1.08, "optB88-vdW": 0.99, "RPBE": 0.93, "range": "0.15 eV, 15% of their mean size (0.09 eV without RPBE)"}, "reaction_energy_eV": {"rev-vdW-DF2": 0.47, "r²SCAN+rVV10": 0.49, "optB88-vdW": 0.47, "RPBE": 0.37, "range": "0.12 eV, 27% of their mean size (0.02 eV without RPBE)", "signs": "agree"}, "rates": {"about": "By transition-state theory, at kT/h over the highest in free energy of the top and the two sides, with no tunnelling, diffusion or count of equivalent paths. Where two fragments meet, a constant is per site, and is to be multiplied by both coverages. The adsorbate's atoms vibrate harmonically on a rigid slab, with imaginary modes and those under 50 cm⁻¹ raised to that, which understates the entropy of what is loosely bound.", "°C": [200, 300, 400], "forward": {"rev-vdW-DF2_zero_point_change_to_the_top_eV": -0.04, "rev-vdW-DF2_prefactor_over_the_top_at_300_°C_per_s": "1.7e+13", "log10_rate_constant_per_s": {"rev-vdW-DF2": [3.0, 4.8, 6.1], "r²SCAN+rVV10": [2.2, 4.1, 5.5], "optB88-vdW": [3.1, 4.9, 6.2], "RPBE": [3.8, 5.5, 6.7], "range": [1.6, 1.4, 1.2], "range_without_RPBE": [0.9, 0.8, 0.7]}}, "backward": {"rev-vdW-DF2_zero_point_change_to_the_top_eV": -0.03, "rev-vdW-DF2_prefactor_over_the_top_at_300_°C_per_s": "1.1e+13", "log10_rate_constant_per_s": {"rev-vdW-DF2": [7.7, 8.6, 9.3], "r²SCAN+rVV10": [7.0, 8.1, 8.9], "optB88-vdW": [7.8, 8.8, 9.4], "RPBE": [7.4, 8.4, 9.1], "range": [0.8, 0.7, 0.5], "range_without_RPBE": [0.8, 0.7, 0.5]}}}, "in_rev-vdW-DF2": {"apart": {"Al(N(CH3)2)I*": "Al to 4 Al and 1 Ti; N to 1 Al", "AlI*": "Al to 4 Al and 1 Ti", "N(CH3)2*": "N to 2 Al"}, "along_the_path": {"before": {"eV_against_the_top_on_the_structures_mesh": -1.01, "parting_Al1–N6_Å": 1.96, "bonded": "Al to 4 Al and 1 Ti; N to 1 Al"}, "top": {"eV_against_the_top_on_the_structures_mesh": 0.0, "parting_Al1–N6_Å": 3.08, "bonded": "Al to 4 Al and 1 Ti; N to 1 Al"}, "after": {"eV_against_the_top_on_the_structures_mesh": -0.58, "parting_Al1–N6_Å": 3.88, "bonded": "Al to 4 Al and 1 Ti; N to 2 Al"}}, "at_the_top": {"bonds_to_the_slab_Å": {"Al1–Ti(s)": [2.54], "Al1–Al(s)": [2.77, 2.82, 2.9, 3.05], "N6–Al(s)": [1.88]}, "own_bonds_Å": {"C2–N6": 1.46, "N6–C7": 1.46, "Al1–I11": 2.52}, "bader_charge_e": -1.0, "bader_charges_e": {"Al1": 0.46, "C2": 0.33, "N6": -1.38, "C7": 0.32, "I11": -0.69}, "work_function_eV": {"clean": 4.3, "with_it": 4.32}, "d_band_centre_of_the_bonded_atoms_when_clean_eV": 1.23, "largest_move_of_a_slab_atom_Å": 0.18, "wavenumbers_cm-1": "135i 18 25 65 78 114 118 147 176 212 228 260 269 397 483 928 1037 1064 1109 1131 1223 1386 1405 1409 1420 1438 1458 2860 2866 2899 2909 2963 2975", "structure_Å": "Al1 0.00 0.00 1.24; C2 2.10 -3.13 2.82; H3 3.07 -3.46 3.24; H4 1.67 -3.97 2.26; H5 1.43 -2.90 3.67; N6 2.26 -1.96 1.96; C7 2.90 -0.86 2.67; H8 3.91 -1.15 3.02; H9 2.32 -0.56 3.56; H10 3.01 0.02 2.01; I11 -0.83 0.05 3.62; Ti(s) 0.30 0.04 -1.28; Al(s) 1.69 2.20 -0.01; Al(s) -1.10 -2.20 -0.04; Al(s) -1.10 2.27 -0.03; Al(s) 1.71 -2.08 0.17"}}, "run_times": ["a search for a fragment's poses with the learned potential PET-MAD (95 atoms): 893 s on 16 vCPUs (AMD EPYC).", "a search for a step's saddles with the learned potential PET-MAD (95 atoms): 914 s on 16 vCPUs (AMD EPYC).", "rev-vdW-DF2 search for a saddle and its ends in our DFT code, with the learned potential PET-MAD choosing the steps, 2 runs (95 atoms): 782 to 965 s each on 16 vCPUs (Intel Xeon).", "rev-vdW-DF2 relaxation of a slab in our DFT code (84 atoms): 22 s on 16 vCPUs (AMD EPYC).", "rev-vdW-DF2 single point on a slab in our DFT code, with a search for lower electronic states, 3 runs (84 to 95 atoms): 16 to 335 s each on 16 vCPUs (AMD EPYC, Intel Xeon).", "r²SCAN+rVV10 single point on a slab in our DFT code, with a search for lower electronic states, 2 runs (84 to 95 atoms): 87 to 187 s each on 16 vCPUs (AMD EPYC, Intel Xeon).", "optB88-vdW single point on a slab in our DFT code, with a search for lower electronic states, 2 runs (84 to 95 atoms): 23 to 72 s each on 16 vCPUs (AMD EPYC).", "RPBE single point on a slab in our DFT code, with a search for lower electronic states, 2 runs (84 to 95 atoms): 21 to 62 s each on 16 vCPUs (AMD EPYC, Intel Xeon).", "searches for saddles and their ends with a learned potential, and not DFT (95 atoms): 41 s on one shared H100.", "rev-vdW-DF2 force constants of an adsorbate by finite differences in our DFT code, 2 runs (95 atoms): 340 to 722 s each on 16 vCPUs (AMD EPYC, Intel Xeon)."]}